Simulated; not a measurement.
{"formula": "LiCdPuO5", "space_group": "C2/c", "property": "magnetic ground state among collinear orders", "method": {"name": "r²SCAN", "program": "dft", "known_error": "On compounds of Ce, Yb and the actinides in our tests, it told rightly whether a magnet has a net moment or is an antiferromagnet in 29 of 41, and gave moments to 30 of 43 that have no magnetic order."}, "notes": ["The moments are spins alone, and a site's is that within a sphere whose radius is about 0.4 of its atom's shortest bond.", "A label such as O2 counts that element's sites, in the structure's order.", "The values with spin–orbit coupling rest on a further run, with no atom moved and the spins started along c. All the others leave it out. A small change in an actinide's spin doesn't show that the coupling matters little.", "A partly filled 5f shell has several states in r²SCAN, and a calculation can end in one that is up to 0.1 eV per atom above the lowest, with another gap and another ranking of the magnetic orders.", "The moments on plutonium are the spins alone, without the orbital moment, which opposes the spin and is usually as large or larger. The real moments on plutonium, and their order, may be quite different, or they may vanish.", "r²SCAN puts the filled 5f levels of plutonium too high and the empty ones too low, so the real gap may be much wider than r²SCAN's, as it was by 1.5 to 2 eV in our tests of three dioxides.", "With spin–orbit coupling a gap in r²SCAN is usually too narrow, so it needn't be nearer the real one than the gap without."], "caution": "Some of these results are doubtful; see the notes after them.", "structure": {"cell": {"a": 6.472, "b": 9.814, "c": 7.659, "beta": 112.05}, "sites": [["Li", "4e", 0, 0.0431, 0.25], ["Cd", "4e", 0, 0.4416, 0.25], ["Pu", "4c", 0.25, 0.25, 0], ["O", "4e", 0, 0.6699, 0.25], ["O", "8f", 0.0321, 0.1792, 0.0713], ["O", "8f", 0.2376, 0.4321, 0.1256]], "relaxed_in": "r²SCAN", "starting_structure": "a calculated one from the Alexandria database"}, "values": {"magnetic_order": "antiferromagnetic", "kind_of_order_is_decided_in_this_method": true, "net_moment_μB_per_formula_unit": 0.0, "site_moments_μB": {"Pu": [1.03, -1.03], "O2": [0.05, -0.05], "O3": [0.06, -0.06]}, "with_spin_orbit": {"sizes_of_spin_moments_μB": {"Pu": 0.95}}, "without_it_on_the_same_k_points": {"sizes_of_spin_moments_μB": {"Pu": 1.03}}, "list_of_orders": [{"order": "the ground state's order (spins opposed in all of the Pu–Pu pairs at 3.98 Å, all at 5.87 Å and none at 6.22 Å)", "energy_meV_per_magnetic_atom": -3.3}, {"order": "spins opposed in all of the Pu–Pu pairs at 3.98 Å, 1/3 at 5.87 Å and half at 6.22 Å", "energy_meV_per_magnetic_atom": -3.1}, {"order": "spins opposed in all of the Pu–Pu pairs at 3.98 Å, 1/3 at 5.87 Å and all at 6.22 Å", "energy_meV_per_magnetic_atom": -3.0}, {"order": "spins opposed in half of the Pu–Pu pairs at 3.98 Å, 5/6 at 5.87 Å and half at 6.22 Å", "energy_meV_per_magnetic_atom": -1.9}, {"order": "parallel spins", "energy_meV_per_magnetic_atom": 0}]}, "ground_state": {"method": "r²SCAN", "program": "dft", "energy_above_hull_meV_per_atom": 68}, "notes_on_the_results": {"notes": ["By their coarse meshes of k-points, the list's energies can be several meV off.", "Spins are opposed in all of the Pu–Pu pairs at 3.98 Å. The spins form alternating (100) layers, 3.0 Å apart.", "This is the lowest state found from nine collinear starts. The list's distances and energies, per Pu, are from rougher runs with fewer k-points, on the structure relaxed from parallel spins. With the full k-points, and relaxed only where that promised a gain, this state lies 3.3 meV per Pu below parallel spins. Relaxing this order promised next to no gain, so its structure is the one to which the parallel start relaxed. The list leaves out further states, from −1.5 up.", "The ground state's band edges weren't searched for again with spin–orbit coupling, so its gap with that may be too wide."]}}